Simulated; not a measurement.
{"formula": "V3W2Mo3", "space_group": "Immm", "property": "optical response and colour of a metal", "method": {"name": "r²SCAN", "program": "dft", "known_error": "In our tests on 21 metals, its reflectance near 633 nm missed the measured one by 4 percentage points in the median, but by 19 to 28 in copper, TiN and AuAl₂, and in an earlier test by 38 in VN."}, "notes": ["The spectrum is that of independent particles, without local fields or spin–orbit coupling. The free electrons' damping isn't calculated, but taken as 0.1 eV. The transitions between bands are smeared by 0.1 eV, and their lifetimes, which would smooth peaks and dips, are left out.", "A reflectance is a flat surface's at normal incidence, and the colour is that of its mirror reflection in daylight. They and ε are means over polarisations. The film is free-standing and has that mean ε, and the sunlight is AM1.5G. The sphere is far smaller than the wavelength, and a value for a range is a mean over photon energy.", "The lowest plasmon is taken as the first energy at which ε₁ rises through zero with an ε₂ under 2, or under 5 if that zero is sharp. The strongest peak of energy loss can lie far higher. Over 8 eV ε₁ often grazes zero, so the plasmon can be many eV wide, and another zero could have counted. Its energy hasn't been tested against measurement."], "values": {"unscreened_plasma_energy_of_free_electrons_eV": 6.83, "least_unscreened_plasma_energy_over_polarisations_eV": 6.02, "polarisation_of_plasmon_and_onset": "along a", "lowest_plasmon_eV": 11.39, "interband_onset_eV": null, "reflectance_percent": {"450 nm": 58, "550 nm": 57, "633 nm": 60, "650 nm": 60}, "permittivity_at_633_nm": {"ε1": -1.5, "ε2": 27}, "interband_ε2": {"0.5 eV": 60, "0.75 eV": 39, "1 eV": 37, "1.25 eV": 36, "1.5 eV": 32, "2 eV": 27, "3 eV": 21, "5 eV": 20}, "plasmonic_quality_−ε1/ε2_at_633_nm": 0.05, "colour_CIELAB": {"L*": 81, "a*": 1, "b*": 0, "C*": 1}, "sunlight_absorbed_by_an_opaque_piece_percent": 34, "daylight_through_a_10_nm_film_percent": 16, "width_of_hyperbolic_range_eV": 0.0, "absorption_of_a_small_sphere_in_water_um2_per_um3": {"400 to 700 nm": 10, "700 to 1350 nm": 3.9}, "mean_interband_ε2_from_800_to_2500_nm": 38}, "structure": {"cell": {"a": 3.095, "b": 4.387, "c": 17.381}, "sites": [["V", "2a", 0, 0, 0], ["V", "4j", 0.5, 0, 0.3777], ["W", "4i", 0, 0, 0.2494], ["Mo", "2c", 0.5, 0.5, 0], ["Mo", "4j", 0.5, 0, 0.1232]], "relaxed_in": "r²SCAN", "starting_structure": "a calculated one from the Alexandria database"}, "ground_state": {"method": "r²SCAN", "program": "dft", "energy_above_hull_meV_per_atom": 7, "magnetic_order": "none"}, "notes_on_the_results": {"notes": ["The free electrons' plasma energy is 6.83 eV (7.2 along a, 7.2 along b and 6.0 along c). The plasmon is given for light polarised along a, where the crystal conducts best. That polarisation's ε₁ first rises through zero at 2.17 eV, but with an ε₂ of 26 that is too damped to count as a plasmon. The lowest zero that is sharp, or has little loss, is the plasmon at 11.39 eV.", "Up to 8 eV, the mean ε₂ of the transitions between bands has a local peak of 24 at 4.2 eV. For light polarised along a, the ε₂ of the transitions between bands is already over 1 at 0.3 eV, the lowest energy that is looked at, so no onset is given. A clear window, in which it stays under 1 just above the plasmon, is looked for only where the plasmon lies under 5 eV.", "The absorption of a small sphere of it in water has no strong, clear peak between 0.5 and 5 eV, but rises to 23 μm² per μm³ by 5 eV. The sphere's plasmon needs ε₁ near −3.5 and a small ε₂.", "From 3.42 eV to 3.66 eV, ε₁ is negative for one polarisation and positive for another, and that is the widest of several such stretches. But to count as hyperbolic it has to be larger in size than ε₂ in both, and no such range is 0.05 eV wide. Within that stretch it comes nearest at 3.56 eV, where ε is 2.1 + 21i along a, −0.24 + 20i along b and 3.7 + 22i along c."]}, "run_times": {"this_property": ["r²SCAN single point with independent-particle optics (8 atoms, 512 k-points, 134 bands, k·p interpolation between the k-points): 2.9 min on 4 vCPUs (AMD EPYC)."]}}